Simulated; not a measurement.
{"material": "amorphous SiO₂/largely crystalline HfO₂ with an oxide layer of 75% Mg and 25% B", "family": "dipole layers between amorphous silica and largely crystalline hafnia", "design": {"dopant": "Mg", "codopant": "B", "share": 25}, "added_cations_1e14_per_cm2": {"B": 1.81, "Mg": 5.44}, "method": "Learned potentials made this structure. NEP89 quenched the two films, and PET-MAD relaxed them, and then, with every mass set to 25 u, melted the middle of the stack at 5000 K, held it at 3200 K for 4.5 ps, cooled it to 1400 K in 9 ps and then to 100 K, and relaxed it. r²SCAN at 500 eV (PAW, Γ point, dipole correction) then relaxed it for up to 12 steps, towards 0.12 eV/Å. Atoms tagged 0 stayed where the potentials put them, and those tagged 2 moved as one body. The undoped stacks' and crystalline oxides' values were calculated beforehand in the DFT code, with the same PAW files. A threshold shift is the vacuum step of a blank, which is the same stack with a layer of HfO₂, less this stack's.", "check_against_measurements": "This method missed its check: for six elements, differences between mean shifts were 0.32 V off, where 0.25 was allowed and predicting no change gives 0.44. That supports a large change's direction, and not its size. The other quantities are unchecked.", "limits": "There is no silicon channel, gate metal or fixed charge, and the layer was put at the interface by hand. The potentials have no explicit long-range electrostatics. PET-MAD's energies favour large dipoles more than r²SCAN's do, so it probably exaggerates differences between layers. The slab's free faces can set its gap. The melt's height is fixed by an assumed volume for each oxide, which the added thickness mostly repeats.", "note": "This is one small glass. Its step scatters from glass to glass by 0.6 to 1.2 V, depending on the layer, so only the mean of many is a prediction. A state's shares are as the DFT code divides it among the atoms, and another division would give other shares.", "zero_of_the_shifts": "The blank only adds HfO₂ to HfO₂, which should shift nothing, yet its vacuum step lies 0.26 ± 0.05 V from that of the stack with no layer, for an unknown cause. So the zero of these shifts is unsure by about that much, and those from the blank were mostly more negative than the measured ones. This layer's mean shift is negative from the blank and positive from the stack with no layer, so the calculation doesn't show which way it moves a threshold.", "threshold_shift_of_all_cells_V": {"mean": -0.248, "standard_error": 0.075, "cells": 127, "mean_from_the_stack_with_no_layer": 0.017}, "r2SCAN": {"vacuum_step_hafnia_less_silica_eV": -2.136, "slab_gap_eV": 3.585, "highest_filled_state_shares": {"Si": 0.04, "O": 0.95, "Hf": 0.0, "Mg": 0.01, "B": 0.0}, "lowest_empty_state_shares": {"Si": 0.0, "O": 0.39, "Hf": 0.61, "Mg": 0.0, "B": 0.0}, "threshold_shift_V": 0.357, "largest_force_left_eV_per_angstrom": 0.117, "dopants": {"B": {"effective_coordination_number": 2.99, "oxygen_bond_angstrom": 1.369, "share_of_its_oxygens_on_Si": 0.33, "share_of_its_oxygens_on_Hf": 0.67}, "Mg": {"effective_coordination_number": 4.15, "oxygen_bond_angstrom": 2.054, "share_of_its_oxygens_on_Si": 0.4, "share_of_its_oxygens_on_Hf": 0.6}}, "Si_O_Si_bridges": 43, "oxygens_on_one_Si": 10, "O_O_bonds": 0}, "structure_from_the_learned_potentials": {"cell_angstrom": [10.5, 10.5, 28.0], "elements": "Si O O Si O O O O O O O O O O Si O O O O Si O Si O Si O O O Si O O Si O Si Si O O O O O Si O O Si Si Si Si Si O O O O O O Si Si O O O Si Si Si Si O O O O O O Si Si O O O O O Hf O O Hf Hf O O O Hf Hf O Hf O Hf O O Hf O O O O O O O O O O Hf Hf O Hf O Hf Hf Hf O O Hf O O O O O O O O Hf O O O O O O Hf O O Hf O Hf Hf O Hf O Hf Hf Hf O O O Mg O Mg O B O Mg Mg O B O Mg O O O O Mg", "tags": "01100000110010110111111101010010011001101110101111100110110000110000011012222112121222122211122222122121112111112111221112112121122211112221212211111111111111111", "positions_angstrom": [[5.218, 5.362, 7.915], [0.95, 4.427, 11.97], [9.591, 3.058, 8.803], [4.324, 3.213, 6.027], [1.137, 1.319, 5.842], [6.629, 0.207, 6.045], [0.399, 10.289, 7.996], [4.559, 6.758, 7.356], [3.066, 4.059, 10.247], [1.557, 0.032, 11.715], [2.836, 3.386, 5.385], [2.194, 7.564, 6.572], [0.724, 8.505, 10.044], [7.838, 1.337, 8.162], [1.898, 3.422, 9.252], [9.38, 5.276, 10.229], [4.456, 1.588, 6.155], [8.737, 9.056, 9.419], [7.444, 6.965, 10.438], [7.996, 9.21, 13.45], [5.414, 5.517, 9.491], [4.62, 9.657, 9.309], [3.951, 10.39, 10.56], [7.532, 3.468, 11.983], [0.028, 6.51, 5.424], [7.441, 9.148, 11.889], [10.154, 7.907, 7.577], [10.014, 5.285, 11.713], [5.563, 3.87, 5.15], [4.366, 4.037, 7.449], [0.559, 1.268, 11.201], [4.326, 9.26, 6.204], [7.028, 4.199, 5.852], [9.946, 4.627, 8.872], [10.14, 6.732, 12.342], [3.38, 8.829, 8.568], [7.637, 2.713, 6.06], [5.989, 8.894, 9.724], [3.017, 8.556, 12.295], [1.472, 2.885, 6.121], [3.401, 3.446, 12.755], [5.196, 6.995, 11.722], [3.878, 7.208, 12.606], [0.607, 7.782, 6.254], [2.615, 4.466, 11.761], [0.201, 0.11, 6.375], [7.481, 8.592, 10.339], [6.613, 4.766, 11.664], [0.085, 1.917, 12.582], [6.968, 2.589, 13.148], [2.902, 5.977, 12.241], [1.792, 2.91, 7.713], [9.182, 0.542, 6.064], [6.176, 6.054, 10.819], [8.674, 1.902, 9.468], [9.522, 5.233, 7.474], [7.731, 2.624, 10.58], [9.615, 9.192, 13.341], [10.381, 8.952, 8.81], [7.81, 1.194, 6.56], [5.103, 0.162, 6.597], [3.623, 8.076, 7.143], [1.028, 4.782, 9.11], [9.706, 0.923, 10.314], [5.194, 0.178, 8.204], [0.514, 9.245, 5.54], [6.644, 5.122, 7.147], [0.252, 3.848, 5.648], [9.777, 5.136, 5.886], [3.195, 10.193, 11.982], [1.435, 2.194, 10.202], [8.309, 4.967, 5.165], [4.255, 2.767, 14.942], [5.423, 8.492, 21.025], [5.424, 5.773, 20.84], [1.926, 7.027, 22.422], [1.925, 5.774, 20.84], [5.058, 2.138, 17.651], [8.773, 0.479, 18.613], [5.421, 1.772, 22.414], [7.223, 9.781, 19.195], [3.671, 0.479, 22.778], [3.673, 10.164, 19.116], [7.172, 9.61, 21.311], [0.173, 4.364, 21.328], [1.92, 3.247, 21.032], [0.097, 3.348, 13.982], [7.17, 2.919, 22.848], [8.92, 1.772, 22.416], [8.923, 3.25, 21.035], [7.06, 4.644, 19.254], [3.681, 3.57, 16.763], [7.854, 1.501, 16.97], [7.172, 8.174, 22.844], [1.916, 0.523, 20.827], [8.927, 5.778, 20.847], [8.92, 0.525, 20.827], [1.925, 8.494, 21.024], [10.419, 1.792, 18.598], [0.171, 2.918, 22.85], [5.421, 0.521, 20.826], [10.076, 2.311, 15.613], [3.673, 4.362, 21.321], [1.737, 0.678, 18.706], [0.167, 9.834, 19.154], [3.702, 8.635, 17.588], [3.674, 8.175, 22.843], [1.928, 5.883, 18.725], [6.962, 3.127, 17.751], [8.834, 5.794, 18.713], [4.013, 0.438, 13.107], [3.619, 4.699, 18.976], [5.424, 7.026, 22.423], [5.446, 9.604, 17.19], [10.365, 7.046, 18.409], [2.232, 2.269, 17.586], [7.17, 0.477, 22.783], [3.676, 5.73, 22.795], [7.69, 7.941, 14.516], [9.228, 9.812, 16.906], [7.171, 1.867, 19.269], [3.674, 9.61, 21.307], [7.252, 6.904, 17.985], [8.822, 4.222, 17.413], [7.174, 5.73, 22.801], [0.372, 7.702, 15.468], [8.924, 8.496, 21.033], [1.992, 9.844, 17.195], [0.196, 3.288, 17.318], [5.423, 3.246, 21.029], [0.181, 5.731, 22.804], [1.92, 1.772, 22.415], [5.527, 4.544, 17.136], [5.615, 0.492, 18.7], [5.466, 5.961, 18.591], [0.234, 4.605, 19.185], [0.175, 9.612, 21.309], [0.168, 0.477, 22.784], [8.926, 7.029, 22.429], [0.325, 8.583, 17.166], [7.173, 4.364, 21.326], [2.162, 7.275, 17.255], [3.671, 2.92, 22.844], [0.178, 8.175, 22.843], [5.705, 1.245, 13.675], [2.001, 3.264, 14.655], [0.401, 8.596, 11.914], [1.688, 4.672, 17.082], [4.26, 6.545, 15.381], [7.359, 0.019, 14.212], [6.761, 8.2, 16.329], [9.556, 7.081, 14.21], [4.912, 7.152, 16.47], [3.24, 3.131, 14.086], [10.405, 5.166, 14.738], [8.762, 0.7, 15.446], [9.007, 4.198, 12.514], [3.503, 5.438, 15.532], [3.975, 7.318, 19.029], [4.269, 7.248, 14.195], [1.486, 6.027, 15.583]]}, "structure_after_r2SCAN": {"cell_angstrom": [10.5, 10.5, 28.0], "elements": "Si O O Si O O O O O O O O O O Si O O O O Si O Si O Si O O O Si O O Si O Si Si O O O O O Si O O Si Si Si Si Si O O O O O O Si Si O O O Si Si Si Si O O O O O O Si Si O O O O O Hf O O Hf Hf O O O Hf Hf O Hf O Hf O O Hf O O O O O O O O O O Hf Hf O Hf O Hf Hf Hf O O Hf O O O O O O O O Hf O O O O O O Hf O O Hf O Hf Hf O Hf O Hf Hf Hf O O O Mg O Mg O B O Mg Mg O B O Mg O O O O Mg", "tags": "01100000110010110111111101010010011001101110101111100110110000110000011012222112121222122211122222122121112111112111221112112121122211112221212211111111111111111", "positions_angstrom": [[5.218, 5.362, 7.915], [0.951, 4.522, 11.868], [9.614, 3.043, 8.782], [4.324, 3.213, 6.027], [1.137, 1.319, 5.842], [6.629, 0.207, 6.045], [0.399, 10.289, 7.996], [4.559, 6.758, 7.356], [3.082, 4.189, 10.12], [1.561, 0.055, 11.638], [2.836, 3.386, 5.385], [2.194, 7.564, 6.572], [0.65, 8.528, 10.102], [7.838, 1.337, 8.162], [1.913, 3.474, 9.205], [9.339, 5.263, 10.181], [4.456, 1.588, 6.155], [8.707, 9.04, 9.329], [7.453, 6.904, 10.35], [7.914, 9.204, 13.302], [5.433, 5.426, 9.488], [4.62, 9.652, 9.284], [4.001, 10.456, 10.518], [7.579, 3.426, 11.986], [0.028, 6.51, 5.424], [7.425, 9.083, 11.75], [10.154, 7.907, 7.577], [9.984, 5.337, 11.639], [5.563, 3.87, 5.15], [4.366, 4.037, 7.449], [0.584, 1.264, 11.076], [4.326, 9.26, 6.204], [7.028, 4.199, 5.852], [9.938, 4.61, 8.847], [10.024, 6.778, 12.302], [3.38, 8.829, 8.568], [7.637, 2.713, 6.06], [5.954, 8.812, 9.642], [3.046, 8.58, 12.091], [1.472, 2.885, 6.121], [3.388, 3.415, 12.502], [5.215, 6.94, 11.632], [3.894, 7.264, 12.456], [0.607, 7.782, 6.254], [2.62, 4.543, 11.632], [0.201, 0.11, 6.375], [7.46, 8.53, 10.214], [6.636, 4.719, 11.683], [0.045, 1.93, 12.419], [7.103, 2.502, 13.172], [2.898, 6.007, 12.242], [1.792, 2.91, 7.713], [9.182, 0.542, 6.064], [6.212, 5.985, 10.78], [8.693, 1.888, 9.436], [9.522, 5.233, 7.474], [7.787, 2.6, 10.586], [9.467, 9.686, 13.264], [10.381, 8.952, 8.81], [7.81, 1.194, 6.56], [5.103, 0.162, 6.597], [3.623, 8.076, 7.143], [1.009, 4.811, 9.08], [9.749, 0.884, 10.203], [5.194, 0.178, 8.204], [0.514, 9.245, 5.54], [6.644, 5.122, 7.147], [0.252, 3.848, 5.648], [9.777, 5.136, 5.886], [3.188, 10.221, 11.897], [1.5, 2.249, 10.183], [8.309, 4.967, 5.165], [4.363, 2.752, 14.628], [5.409, 8.622, 20.515], [5.411, 5.903, 20.331], [1.913, 7.157, 21.913], [1.912, 5.904, 20.331], [5.047, 2.278, 17.25], [8.768, 0.595, 18.089], [5.407, 1.902, 21.904], [7.212, 9.902, 18.685], [3.658, 0.609, 22.269], [3.649, 10.276, 18.632], [7.158, 9.74, 20.801], [0.16, 4.495, 20.818], [1.907, 3.377, 20.522], [0.19, 3.336, 13.772], [7.156, 3.049, 22.338], [8.906, 1.902, 21.907], [8.909, 3.38, 20.526], [7.065, 4.777, 18.76], [3.687, 3.69, 16.411], [7.816, 1.569, 16.448], [7.158, 8.304, 22.335], [1.903, 0.653, 20.318], [8.913, 5.908, 20.337], [8.906, 0.655, 20.318], [1.911, 8.624, 20.514], [10.396, 1.915, 18.142], [0.157, 3.048, 22.34], [5.408, 0.651, 20.317], [10.133, 2.282, 15.316], [3.659, 4.492, 20.811], [1.693, 0.789, 18.218], [0.141, 9.933, 18.644], [3.673, 8.783, 17.126], [3.661, 8.305, 22.334], [1.976, 6.088, 18.236], [6.992, 3.235, 17.245], [8.834, 5.922, 18.227], [3.937, 0.45, 13.076], [3.653, 4.814, 18.487], [5.41, 7.156, 21.914], [5.393, 9.753, 16.711], [10.401, 7.151, 17.852], [2.224, 2.42, 17.227], [7.156, 0.607, 22.274], [3.663, 5.86, 22.286], [7.755, 7.842, 14.256], [9.168, 9.846, 16.423], [7.197, 1.989, 18.77], [3.66, 9.74, 20.797], [7.292, 7.064, 17.55], [8.813, 4.336, 16.949], [7.16, 5.861, 22.291], [0.358, 7.758, 14.926], [8.91, 8.626, 20.523], [1.963, 9.977, 16.69], [0.229, 3.47, 16.92], [5.41, 3.376, 20.519], [0.167, 5.861, 22.294], [1.906, 1.902, 21.906], [5.573, 4.657, 16.676], [5.607, 0.626, 18.213], [5.478, 6.093, 18.098], [0.224, 4.745, 18.703], [0.161, 9.742, 20.799], [0.155, 0.607, 22.274], [8.912, 7.159, 21.919], [0.318, 8.703, 16.606], [7.159, 4.494, 20.816], [2.184, 7.419, 16.684], [3.657, 3.05, 22.335], [0.164, 8.305, 22.333], [5.636, 1.252, 13.685], [2.109, 3.293, 14.473], [0.231, 8.721, 11.97], [1.764, 4.824, 16.689], [4.333, 6.634, 15.118], [7.057, -0.179, 14.15], [6.823, 8.475, 15.967], [9.396, 6.742, 14.167], [4.98, 7.212, 16.21], [3.311, 3.097, 13.83], [10.431, 5.079, 14.723], [8.766, 0.715, 14.882], [9.033, 4.226, 12.484], [3.604, 5.505, 15.157], [3.849, 7.417, 18.573], [4.297, 7.456, 14.02], [1.575, 6.143, 15.156]]}, "run_times": ["melt and quench of 2 cells with the learned potential PET-MAD, 64 runs (161 atoms): 2,740 to 5,607 s each on 4 vCPUs (AMD EPYC, Intel Xeon).", "r²SCAN relaxation, 128 runs (161 atoms): 110 to 922 s each on 16 vCPUs (AMD EPYC, Intel Xeon).", "HSE06 single point, 4 runs (161 atoms): 529 to 701 s each on 16 vCPUs (AMD EPYC, Intel Xeon)."]}